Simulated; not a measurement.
{"reaction": "[Hf(O₂)(OH)₄(H₂O)]²⁻ + H₂O₂ ⇌ [Hf(HO₂)(O₂)(OH)₃(H₂O)]²⁻ + H₂O", "what": "Exchange of hydroxide, oxide or water for H₂O₂, to give Hf(IV) with 2 × peroxide, at a net charge of −2", "ligand": {"name": "peroxide", "as_a_neutral_molecule": "H₂O₂", "SMILES_without_its_movable_protons,_and_with_its_donors_numbered": "[O-:1][O-:2]"}, "about": "An equilibrium in water at 25 °C and infinite dilution, of the sort that decides what wet etches, cleans and polishes dissolve and keep in solution. A complex here has one central atom, and is given in its lowest form found, with whatever number of bound waters that has. Ions and ligands are crossed to fill series, so many of these species would really precipitate, polymerise or react further, or form too slowly to be seen, and none of that is considered.", "series": ["Exchange of hydroxide, oxide or water for H₂O₂, to give M(IV) with 2 × peroxide, at a net charge of −2", "Exchange of hydroxide, oxide or water for L, with a charge of 0, to give Hf(IV) with 2 × L, at a net charge of −2", "Exchange of hydroxide, oxide or water for H₂O₂, to give Hf(IV) with n × peroxide, at a net charge of −2", "Exchange of hydroxide, oxide or water for H₂O₂, to give Hf(IV) with 2 × peroxide, at a net charge of q"], "method": {"solvent": "There are two models of the water, both inside a continuum. The fuller one gives each solute 12 explicit outer waters, beyond any that are bound to its centre. The other has no outer waters. The continuum has no hydrogen bonds, and hydrates small or highly charged ions too weakly, so without outer waters a reaction that neutralises charge is often too favourable by many powers of ten.", "structures": "The learned potential OrbMol-v2, with a cheap continuum and corrections from DFT, searched the number of bound waters, the donors, the protons' places, the shape and the conformation. The lowest forms were then relaxed in B3LYP-D4 by PySCF, in C-PCM water with SMD's radii, with def2-SVP on H to F, def2-TZVP on heavier atoms (less the main groups' f functions), and diffuse functions on N, chalcogens and halogens. They were ranked by their free energy in ωB97M-V, the main method, less 8 kJ/mol for each bound water, which is our estimate of its gain from outer waters. The lowest was given outer waters, as were any close second and any likely form with one or two more bound waters, which may last only among outer ones. The lowest of those was then taken, by that method and the potential's vibrations, or by DFT's own where those were in doubt. It's used in every method. The model with no outer waters uses the form from which that cluster was begun, which needn't be its own lowest. Except under its clusters, a species is described below as it is with no outer waters.", "outer_waters": "The learned potential searched about 250 arrangements of the outer waters on that form, and B3LYP-D4 relaxed the whole of the likeliest cluster in which the solute keeps its protons and ligands. Its vibrations are from one-sided differences of DFT's forces, less the potential's estimate of their anharmonic error. A solute X has the chemical potential of X(H₂O)₁₂, less that of (H₂O)₁₂ at a twelfth of the liquid's concentration. One minimum so stands for the liquid's many arrangements. Bound waters may come off as it relaxes, which leaves more than 12 outer ones, and those further ones are subtracted at water's own chemical potential. The solute's conformation isn't searched again among the waters, so it may keep an inner hydrogen bond that they would really open. A free ligand, or an ion with only water's ligands, usually has the mean of two or three independent searches. Any CCSD(T) value with outer waters is ωB97M-V's, plus what CCSD(T) changes in the reaction without them, in which each proton is for this counted as H₃O⁺ less H₂O. There is none if a species has another form among the waters.", "free_energies": "All methods share the terms for nuclear motion: a rigid rotor with B3LYP-D4's unscaled harmonic vibrations, from differences of its forces, with Grimme's free-rotor entropy for modes under about 100 cm⁻¹. Small imaginary wavenumbers, which waters' nearly free turns often give, count as real. The terms include the spin's multiplicity and the symmetry number, which for a complex and its clusters is that of its donors on the nearest ideal polyhedron, halved if it's chiral and its ligand isn't. A linear complex has the whole molecule's, if that is larger. Other forms, conformers and orbital degeneracy aren't counted. Solutes are at 1 mol/L, and water is the pure liquid.", "stand_ins": "So it searched again, with a closed-shell element standing in for the centre, for the forms and outer waters of [Hf(O₂)(OH)₄(H₂O)]²⁻, and for the forms and outer waters of [Hf(HO₂)(O₂)(OH)₃(H₂O)]²⁻. DFT relaxed both results with the real element, and the second was taken if it was clearly lower or a new form.", "energies": "Final energies are single points by PySCF, in the def2-TZVPD basis with density fitting, in SMD's continuum of water at 25 °C, with SMD18's radii for Br and I and at least 2 Å for each metal. Elements past Kr have def2's scalar-relativistic core potentials, and there is no other relativity, no spin–orbit coupling and no counterpoise correction. The second continuum is C-PCM, with 1.2 times the van der Waals radii (1.32 Å for H, and at least 2.4 Å for metals) and no surface tensions. The values in a vacuum are on the same structures. There most ions with two or more negative charges don't bind their last electrons, which only the basis holds in. CCSD(T) is a composite estimate of its basis limit in a vacuum, with ωB97M-V's solvation energy added: Hartree–Fock in quadruple zeta, MP2's correlation extrapolated from triple and quadruple zeta (both by PySCF), and Psi4's DLPNO-CCSD(T) less its local MP2 in triple zeta, with its normal cut-offs, but for a tight one on pairs and looser ones on triples. The bases are jun-cc-pV(n+d)Z for H, B to F and Al to Cl, cc-pwCVnZ for the d block, and aug-cc-pwCVnZ less its highest diffuse shell for the heavier p block, with core potentials from Cu on. The d block's outer cores and the heavier p block's d shells are correlated, and other cores are frozen. On 14 small reactions of ours, the local approximation was 0.014 eV (0.6% of their mean size) from canonical CCSD(T) on average, and at most 0.04 eV (3%), and bound every complex a little too weakly.", "water": "With outer waters, a water molecule's chemical potential is the step from (H₂O)₁₂ to (H₂O)₁₃, by the means of about 16 searches of each. Without them, it's that of one molecule in the continuum, at 55.34 mol/L.", "properties": "Charges, spins and Wiberg's bond orders are of ωB97M-V's orbitals in SMD, in intrinsic atomic orbitals that are built on the free atoms' Hartree–Fock orbitals. The frontier levels are that calculation's too, where the lowest empty one is often a diffuse state, and the dipole is about the centre of mass.", "tests": "Of 464 species that were searched again with twice the starts, 13 came out over 14 kJ/mol lower with outer waters, which is 2.5 powers of ten in a constant, and 13 as much higher. The largest fall was 25 kJ/mol. Of 925 searches of outer waters on ions that had several, 1 ended over 25 kJ/mol above their middle one, or the lower of two. Such a stray is left out, but wouldn't be noticed in a complex with a ligand, which nearly always has only one. In 189 reactions with no outer waters, ωB97M-V/def2-QZVPPD was 2.9 kJ/mol from the main method on average (4.2% of their free energies' mean size). In 189 reactions with no outer waters, ωB97M-V by Psi4 was 0.9 kJ/mol from the main method on average (1.3% of their free energies' mean size).", "runs": "The runs below include those on rival forms, whose warnings needn't apply to the forms that are used."}, "results": [{"model": "with 12 outer waters", "equation": "[Hf(O₂)(OH)₄(H₂O)]²⁻ + H₂O₂ ⇌ [Hf(HO₂)(O₂)(OH)₃(H₂O)]²⁻ + H₂O", "known_error": "We found too few measured constants of this sort to check it. As a rough guide, this is the check of our binding constants. Against 553 binding constants that were measured, or follow from measured constants, ωB97M-V's values with 12 outer waters were 2.5 powers of ten off on average (50% of their mean size), with a mean error of +1.8.", "scatter": "Independent searches of one solute's outer waters scatter by about 6 kJ/mol, which here is a standard deviation of about 1.5 in the value.", "log₁₀ K of exchange": {"ωB97M-V": 2.3, "PBE0-D3(BJ)": 2.6, "r²SCAN-D4": 1.9, "CCSD(T)": 2.6}, "agreement": "The 4 methods agree in sign, and span 0.7, or 30% of ωB97M-V's value. They share the structures and the model of the water, whose errors aren't in that spread."}, {"model": "with no outer waters", "equation": "[Hf(O₂)(OH)₄(H₂O)]²⁻ + H₂O₂ ⇌ [Hf(HO₂)(O₂)(OH)₃(H₂O)]²⁻ + H₂O", "known_error": "We found too few measured constants of this sort to check it. As a rough guide, this is the check of our binding constants. Against 553 binding constants that were measured, or follow from measured constants, ωB97M-V's values with no outer waters were 9.3 powers of ten off on average (185% of their mean size), with a mean error of +9.3.", "log₁₀ K of exchange": {"ωB97M-V": 2.3, "PBE0-D3(BJ)": 2.7, "r²SCAN-D4": 3.7, "LC-ωPBE-D3(BJ)": 2.0, "CCSD(T)": 2.6}, "agreement": "The 5 methods agree in sign, and span 1.7, or 74% of ωB97M-V's value. They share the structures and the model of the water, whose errors aren't in that spread.", "in_another_continuum": {"ωB97M-V in C-PCM": 4.3}}], "free_energy's_parts_kJ_per_mol": {"ωB97M-V energy in a vacuum": -93.8, "ωB97M-V SMD solvation": 61.3, "B3LYP-D4 nuclear motion, with spin and symmetry": 19.6, "total with no outer waters": -12.9, "ωB97M-V change to the model with outer waters": -0.3, "total with 12 outer waters": -13.2}, "species": [{"species": "[Hf(O₂)(OH)₄(H₂O)]²⁻", "spin": "singlet", "coordination_number": 7, "shape": "distorted pentagonal bipyramidal", "opposite_each_other": ["H₂O and O of O₂", "H₂O and O of O₂", "OH and OH"], "bonds_to_the_centre": [{"donor": "O of O₂", "B3LYP-D4_lengths_Å": [2.089, 2.089], "ωB97M-V_bond_orders": [0.59, 0.59]}, {"donor": "OH", "B3LYP-D4_lengths_Å": [2.121, 2.123, 2.134, 2.14], "ωB97M-V_bond_orders": [0.61, 0.61, 0.59, 0.59]}, {"donor": "H₂O", "B3LYP-D4_lengths_Å": [2.45], "ωB97M-V_bond_orders": [0.23]}], "ωB97M-V_charges_e": {"Hf": 1.59, "O₂": -1.25, "OH, on average": -0.62, "H₂O": 0.13}, "most_positive_proton": {"on": "O", "ωB97M-V_charge_e": 0.424, "B3LYP-D4_bond_length_Å": 0.971}, "ωB97M-V_levels_eV": {"highest filled": -8.332, "lowest empty": 0.897}, "ωB97M-V_dipole_D": 10.95, "ωB97M-V_SMD_solvation_energy_kJ_per_mol": -987.4, "CCSD_T1_diagnostic": 0.0175, "B3LYP-D4_zero_point_energy_kJ_per_mol": 201.8, "symmetry_number": 2, "searched": {"relaxations by the learned potential": 792, "constitutions ranked by DFT": 83, "forms that DFT began to relax": 19}, "other_forms": [{"form": "[Hf(HO₂)(OH)₅]²⁻", "spin": "singlet", "shape": "octahedral", "donors": {"O of HO₂": 1, "OH": 5}, "the_ligands'_movable_protons_are_on": {"O": 1}, "free_energy_above_it_with_no_outer_waters_kJ_per_mol": {"ωB97M-V": 1.1, "PBE0-D3(BJ)": -1.5, "r²SCAN-D4": 4.0, "LC-ωPBE-D3(BJ)": -2.6}}, {"form": "[Hf(O₂)(OH)₄]²⁻", "spin": "singlet", "shape": "trigonal prismatic", "donors": {"O of O₂": 2, "OH": 4}, "free_energy_above_it_with_no_outer_waters_kJ_per_mol": {"ωB97M-V": -5.8, "PBE0-D3(BJ)": -12.3, "r²SCAN-D4": -5.3, "LC-ωPBE-D3(BJ)": -10.7}}], "forms_compared_with_outer_waters": {"about": "Each is from its own search, and as DFT left it. Their free energies are by ωB97M-V and the learned potential's vibrations, and are unsure by about 10 kJ/mol. ", "forms": [{"form": "[Hf(O₂)(OH)₄(H₂O)]²⁻", "spin": "singlet", "shape": "pentagonal bipyramidal", "donors": {"O of O₂": 2, "OH": 4, "H₂O": 1}, "free_energy_kJ_per_mol": 0}, {"form": "[Hf(HO₂)(OH)₅]²⁻", "spin": "singlet", "shape": "octahedral", "donors": {"O of HO₂": 1, "OH": 5}, "the_ligands'_movable_protons_are_on": {"O": 1}, "free_energy_kJ_per_mol": 18}]}, "its_clusters_with_outer_waters": [{"hydrogen_bonds_given_to_the_outer_waters": 5, "hydrogen_bonds_taken_from_them": 11, "ωB97M-V_charge_on_them_e": -0.75, "B3LYP-D4_bonds_to_the_centre_Å": {"O of O₂": [2.095, 2.117], "OH": [2.121, 2.125, 2.153, 2.177], "H₂O": [2.338]}, "ωB97M-V_chemical_potential_less_that_with_no_outer_waters_kJ_per_mol": -55.2}]}, {"species": "H₂O₂", "spin": "singlet", "the_ligands'_movable_protons_are_on": {"O": 2}, "most_positive_proton": {"on": "O", "ωB97M-V_charge_e": 0.427, "B3LYP-D4_bond_length_Å": 0.975}, "ωB97M-V_most_negative_donor's_charge_e": -0.43, "ωB97M-V_levels_eV": {"highest filled": -11.226, "lowest empty": 1.436}, "ωB97M-V_dipole_D": 2.77, "ωB97M-V_SMD_solvation_energy_kJ_per_mol": -37.8, "CCSD_T1_diagnostic": 0.012, "B3LYP-D4_zero_point_energy_kJ_per_mol": 68.7, "symmetry_number": 2, "searched": {"relaxations by the learned potential": 88, "constitutions ranked by DFT": 1, "forms that DFT began to relax": 1}, "its_clusters_with_outer_waters": [{"hydrogen_bonds_given_to_the_outer_waters": 2, "hydrogen_bonds_taken_from_them": 3, "ωB97M-V_charge_on_them_e": 0.06, "ωB97M-V_chemical_potential_less_that_with_no_outer_waters_kJ_per_mol": 17.4}, {"hydrogen_bonds_given_to_the_outer_waters": 2, "hydrogen_bonds_taken_from_them": 3, "ωB97M-V_charge_on_them_e": 0.05, "ωB97M-V_chemical_potential_less_that_with_no_outer_waters_kJ_per_mol": 14.0}, {"hydrogen_bonds_given_to_the_outer_waters": 2, "hydrogen_bonds_taken_from_them": 3, "ωB97M-V_charge_on_them_e": 0.04, "ωB97M-V_chemical_potential_less_that_with_no_outer_waters_kJ_per_mol": 11.1}]}, {"species": "[Hf(HO₂)(O₂)(OH)₃(H₂O)]²⁻", "spin": "singlet", "coordination_number": 7, "shape": "distorted pentagonal bipyramidal", "opposite_each_other": ["H₂O and O of O₂", "H₂O and O of O₂", "OH and OH"], "bonds_to_the_centre": [{"donor": "O of O₂", "B3LYP-D4_lengths_Å": [2.075, 2.085], "ωB97M-V_bond_orders": [0.63, 0.59]}, {"donor": "O of HO₂", "B3LYP-D4_lengths_Å": [2.222], "ωB97M-V_bond_orders": [0.46]}, {"donor": "OH", "B3LYP-D4_lengths_Å": [2.088, 2.11, 2.14], "ωB97M-V_bond_orders": [0.67, 0.62, 0.56]}, {"donor": "H₂O", "B3LYP-D4_lengths_Å": [2.425], "ωB97M-V_bond_orders": [0.25]}], "ωB97M-V_charges_e": {"Hf": 1.6, "HO₂": -0.73, "O₂": -1.23, "OH, on average": -0.58, "H₂O": 0.1}, "the_ligands'_movable_protons_are_on": {"O": 1}, "most_positive_proton": {"on": "O", "ωB97M-V_charge_e": 0.421, "B3LYP-D4_bond_length_Å": 0.97}, "ωB97M-V_levels_eV": {"highest filled": -8.416, "lowest empty": 0.911}, "ωB97M-V_dipole_D": 11.68, "ωB97M-V_SMD_solvation_energy_kJ_per_mol": -933.1, "CCSD_T1_diagnostic": 0.0176, "B3LYP-D4_zero_point_energy_kJ_per_mol": 216.7, "symmetry_number": 1, "searched": {"relaxations by the learned potential": 1056, "constitutions ranked by DFT": 122, "forms that DFT began to relax": 35}, "other_forms": [{"form": "[Hf(HO₂)₂(OH)₄]²⁻", "spin": "singlet", "shape": "octahedral", "donors": {"O of HO₂": 2, "OH": 4}, "the_ligands'_movable_protons_are_on": {"O": 2}, "free_energy_above_it_with_no_outer_waters_kJ_per_mol": {"ωB97M-V": 1.4, "PBE0-D3(BJ)": -0.6, "r²SCAN-D4": 5.7, "LC-ωPBE-D3(BJ)": -2.7}}, {"form": "[Hf(HO₂)(O₂)(OH)₃]²⁻", "spin": "singlet", "shape": "trigonal prismatic", "donors": {"O of HO₂": 1, "O of O₂": 2, "OH": 3}, "the_ligands'_movable_protons_are_on": {"O": 1}, "free_energy_above_it_with_no_outer_waters_kJ_per_mol": {"ωB97M-V": -3.5, "PBE0-D3(BJ)": -10.4, "r²SCAN-D4": -2.0, "LC-ωPBE-D3(BJ)": -9.1}}], "B3LYP-D4_harmonic_wavenumbers_cm⁻¹": "56 105 109 125 144 146 162 170 179 195 198 228 237 242 267 318 342 384 418 421 437 444 474 484 520 523 566 661 858 890 910 1430 1572 3190 3512 3803 3831 3832 3846", "B3LYP-D4_atoms_Å": "Hf 0.000 0.000 0.000; O -1.953 -1.970 -1.312; O -0.663 -1.345 -1.639; O 0.286 1.367 -1.548; O 0.659 1.956 -0.216; O 1.892 -0.867 -0.165; O 0.099 0.347 2.079; O -0.530 -2.150 0.987; O -2.125 0.255 0.048; H 2.006 -1.825 -0.120; H 0.316 1.251 2.343; H -1.186 -2.491 0.338; H -1.005 -2.084 1.830; H -2.554 0.271 0.914; H -2.384 -1.207 -0.831", "forms_compared_with_outer_waters": {"about": "Each is from its own search, and as DFT left it. Their free energies are by ωB97M-V and the learned potential's vibrations, and are unsure by about 10 kJ/mol. ", "forms": [{"form": "[Hf(HO₂)(O₂)(OH)₃(H₂O)]²⁻", "spin": "singlet", "shape": "pentagonal bipyramidal", "donors": {"O of HO₂": 1, "O of O₂": 2, "OH": 3, "H₂O": 1}, "the_ligands'_movable_protons_are_on": {"O": 1}, "free_energy_kJ_per_mol": 0}, {"form": "[Hf(HO₂)₂(OH)₄]²⁻", "spin": "singlet", "shape": "octahedral", "donors": {"O of HO₂": 2, "OH": 4}, "the_ligands'_movable_protons_are_on": {"O": 2}, "free_energy_kJ_per_mol": 37}]}, "its_clusters_with_outer_waters": [{"hydrogen_bonds_given_to_the_outer_waters": 4, "hydrogen_bonds_taken_from_them": 11, "ωB97M-V_charge_on_them_e": -0.73, "B3LYP-D4_bonds_to_the_centre_Å": {"O of O₂": [2.1, 2.104], "O of HO₂": [2.205], "OH": [2.11, 2.116, 2.128], "H₂O": [2.366]}, "ωB97M-V_chemical_potential_less_that_with_no_outer_waters_kJ_per_mol": -50.4}], "the_first_cluster's_B3LYP-D4_atoms_Å": "Hf 0.000 0.000 0.000; O -1.474 -2.042 -1.839; O -0.136 -1.515 -1.596; O 0.482 1.260 -1.615; O 0.383 2.034 -0.355; O 1.979 -0.696 0.229; O -0.237 0.691 1.999; O -0.538 -1.951 1.226; O -2.088 -0.006 -0.342; H 2.202 -1.467 -0.321; H -0.036 1.626 2.142; H 0.041 -2.732 1.063; H -0.469 -1.815 2.196; H -2.612 -0.033 0.479; H -2.015 -1.394 -1.301; O -3.299 1.794 -1.966; H -2.909 1.112 -1.356; H -2.659 1.795 -2.715; O 2.574 -1.957 2.574; H 1.846 -1.713 3.181; H 2.389 -1.419 1.760; O -1.169 1.600 -3.765; H -1.316 0.665 -4.036; H -0.576 1.537 -2.974; O 1.887 -3.252 -1.470; H 1.075 -2.688 -1.584; H 1.761 -3.659 -0.590; O 4.127 0.842 0.023; H 4.898 0.389 0.394; H 3.348 0.224 0.153; O 3.040 1.442 -2.555; H 2.111 1.379 -2.218; H 3.582 1.242 -1.767; O 2.672 3.172 0.612; H 1.847 2.783 0.230; H 3.321 2.446 0.507; O -1.753 3.729 -0.574; H -0.963 3.139 -0.483; H -2.398 3.160 -1.047; O 1.349 -3.978 1.194; H 1.879 -3.390 1.792; H 1.183 -4.794 1.689; O -1.660 -1.089 -4.388; H -1.658 -1.484 -3.478; H -2.570 -1.198 -4.704; O 0.168 -1.140 3.816; H 0.031 -0.308 3.274; H -0.357 -1.038 4.623; O -2.901 0.314 2.489; H -2.961 -0.543 2.938; H -1.927 0.469 2.380"}], "run_times": ["a search by a learned potential (OrbMol-v2, with a cheap continuum), with single points by B3LYP-D4 in C-PCM water in PySCF, 4 runs (3 to 18 atoms): 18 to 207 s each on 8 vCPUs (AMD EPYC, Intel Xeon).", "relaxation of the likeliest forms by B3LYP-D4 in C-PCM water, in PySCF, 11 runs (11 to 20 atoms): 68 to 527 s each on 8 vCPUs (AMD EPYC, Intel Xeon).", "a search by a learned potential (OrbMol-v2, with a cheap continuum), with single points and forces by B3LYP-D4 in C-PCM water in PySCF, 4 runs (17 to 21 atoms): 260 to 536 s each on 8 vCPUs (AMD EPYC, Intel Xeon).", "a search by a learned potential (OrbMol-v2, with a cheap continuum and a closed-shell stand-in for the centre), with single points by B3LYP-D4 in C-PCM water in PySCF, 2 runs (17 to 18 atoms): 190 to 263 s each on 8 vCPUs (AMD EPYC).", "a search by a learned potential (OrbMol-v2, with a cheap continuum and a closed-shell stand-in for the centre), with single points and forces by B3LYP-D4 in C-PCM water in PySCF, 4 runs (17 to 21 atoms): 200 to 523 s each on 8 vCPUs (AMD EPYC, Intel Xeon).", "relaxation of the likeliest forms by B3LYP-D4 in C-PCM water, in PySCF, 2 runs (3 to 4 atoms): 17 to 22 s each on 4 vCPUs (AMD EPYC).", "vibrations by B3LYP-D4 in C-PCM water, in PySCF, 3 runs (3 to 11 atoms): 5 to 293 s each on 4 vCPUs (AMD EPYC).", "def2-TZVPD single points in PySCF, in four functionals in SMD water, and in ωB97M-V also in C-PCM and a vacuum, 17 runs (3 to 15 atoms): 11 to 575 s each on 4 vCPUs (AMD EPYC, Intel Xeon).", "vibrations by B3LYP-D4 in C-PCM water, in PySCF, 5 runs (12 to 15 atoms): 106 to 291 s each on 16 vCPUs (AMD EPYC, Intel Xeon).", "a search for forms with more bound waters by a learned potential (OrbMol-v2, with a cheap continuum), with single points by B3LYP-D4 in C-PCM water in PySCF, 2 runs (17 to 18 atoms): 42 to 58 s each on 8 vCPUs (AMD EPYC, Intel Xeon).", "a search of outer waters by a learned potential (OrbMol-v2, with a cheap continuum), 7 runs (40 to 51 atoms): 534 to 1,076 s each on 32 vCPUs (AMD EPYC, Intel Xeon).", "relaxation with outer waters by B3LYP-D4 in C-PCM water, in PySCF, 11 runs (40 to 51 atoms): 251 to 979 s each on 16 vCPUs (AMD EPYC, Intel Xeon).", "a search of outer waters by a learned potential (OrbMol-v2, with a cheap continuum), with a closed-shell stand-in for the centre, 4 runs (50 to 51 atoms): 599 to 1,611 s each on 32 vCPUs (AMD EPYC, Intel Xeon).", "def2-TZVPD single points in PySCF, in three functionals in SMD water, 4 runs (50 to 51 atoms): 1,018 to 1,208 s each on 16 vCPUs (AMD EPYC).", "vibrations with outer waters by B3LYP-D4 in C-PCM water, in PySCF, 7 runs (40 to 51 atoms): 796 to 2,331 s each on 32 vCPUs (AMD EPYC, Intel Xeon).", "def2-TZVPD single points in PySCF, in three functionals in SMD water, 3 runs (40 atoms): 822 to 1,223 s each on 8 vCPUs (AMD EPYC)."]}